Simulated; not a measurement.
{"formula": "Rb2ZnH4", "space_group": "Pnma", "property": "point defect", "of": {"defect": "H vacancy", "site": ["H", "4c", 0.459, 0.25, 0.5937]}, "method": {"name": "HSE06 supercell at one k-point, with the atoms held where r²SCAN left them after a search in PBEsol, and corrected for its size", "program": "VASP 6.6.1, with our DFT code for the band gap and the permittivities, and pydefect 0.10.1 for the correction", "known_error": "Seven anion vacancies' levels were 0.5 eV from measured ones on average."}, "notes": ["The remaining notes are on the crystal's structure and ground state.", "The gap in r²SCAN is typically 20 to 30% too narrow, by our tests."], "caution": "Some of these results are doubtful; see the notes after them.", "values": {"host_band_gap_eV": 5.19, "stable_charges": [1, 0, -1], "transition_levels": [{"charges": "+1/0", "above_valence_band_eV": 3.1, "below_conduction_band_eV": 2.09}, {"charges": "0/-1", "above_valence_band_eV": 4.15, "below_conduction_band_eV": 1.04}]}, "structure": {"cell": {"a": 8.142, "b": 5.997, "c": 10.55}, "sites": [["Rb", "4c", 0.0172, 0.25, 0.185], ["Rb", "4c", 0.3407, 0.25, 0.9045], ["Zn", "4c", 0.2578, 0.25, 0.5825], ["H", "4c", 0.1949, 0.25, 0.4337], ["H", "4c", 0.459, 0.25, 0.5937], ["H", "8d", 0.1835, 0.0261, 0.652]], "relaxed_in": "r²SCAN", "starting_structure": "a calculated one from the Materials Project"}, "ground_state": {"method": "r²SCAN", "program": "our DFT code", "energy_above_hull_meV_per_atom": 0, "magnetic_order": "none"}, "notes_on_the_results": {"notes": ["Charges from +1 to −1 were calculated, in a supercell of 56 atoms whose images lie 10.1 Å apart. There, at one mean-value k-point, away from Γ, VASP relaxed seven defect structures with PBEsol, and then, with r²SCAN, the best at each charge that the defect held. A relaxation stops, often at its first step in the second functional, once it is predicted to gain under 4 meV more in the first or 8 meV in the second, and that gain is counted. One that runs out of steps may have up to 50 meV left. The size correction (after Kumagai and Oba) uses a static permittivity of 6.5 to 7.2 by axis. Of three sites it is on the one that is lowest at a charge of +1, by 0.02 and 0.07 eV in PBEsol. Its other charges were started only there, and on another site its levels may differ.", "VASP then ran HSE06 on three of the defect's structures and on the perfect cell, with the atoms held. Those are the states that were stable in r²SCAN or might become so, and the hybrid hasn't tested any other charge. The valence-band top is the perfect cell's highest level, moved by r²SCAN's step from its k-point to the true top, and the gap of 5.2 eV is HSE06's by our DFT code.", "As the Fermi level rises through the gap, the defect's charge goes from +1 to 0, then −1. (+1/0) lies 3.10 eV above the valence-band top and 2.09 eV below the conduction-band bottom. (0/−1) lies 4.15 eV above the valence-band top and 1.04 eV below the conduction-band bottom.", "Counting from the valence-band top, the study from r²SCAN's energies, in the same gap, has (+1/0) at 2.95 eV; (0/−1) at 4.16 eV.", "At a charge of +1, its nearest Zn (at first 1.64 Å away) moves about 0.35 Å outwards. At a charge of 0, with one unpaired electron and 42% of the atoms' spin on one Zn, its nearest Zn (at first 1.64 Å away) moves about 0.05 Å outwards. At a charge of −1, its nearest Zn (at first 1.64 Å away) moves about 0.25 Å inwards.", "HSE06 often makes so wide a gap too narrow, by a few tenths of an eV or, in the widest, by over 2 eV, so levels may lie further from one edge or both than is given, and one just inside the true gap may be missed."]}, "run_times": {"this_property": ["Our DFT code, r²SCAN single point (28 atoms, 24 k-points): 13 s on 4 vCPUs (AMD EPYC).", "Our DFT code, HSE06 single point with band energies (28 atoms, 18 k-points, bands at 4 k-points): 2.6 min on 16 vCPUs (AMD EPYC).", "Our DFT code, r²SCAN single point with band energies (28 atoms, 54 k-points, bands at 4 k-points): 7 s on 16 vCPUs (AMD EPYC).", "Our DFT code, r²SCAN DFPT Γ-point phonons, permittivity and Born charges with their ground state (28 atoms, 24 k-points, further k-points of its own for the field's response): 58 s on 16 vCPUs (AMD EPYC).", "pydefect, finite-size charge corrections, 8 runs: 2 s each on 4 vCPUs (Intel Xeon), summing to 16 s.", "Its runs, timed or not, include those on the perfect crystal, and the semilocal search for the defect's structures."]}}